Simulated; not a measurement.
{"material": "amorphous SiO₂/largely crystalline HfO₂ with an oxide layer of 75% Al and 25% Te", "family": "dipole layers between amorphous silica and largely crystalline hafnia", "design": {"dopant": "Al", "codopant": "Te", "share": 25}, "added_cations_1e14_per_cm2": {"Al": 5.44, "Te": 1.81}, "method": "Learned potentials made this structure. NEP89 quenched the two films, and PET-MAD relaxed them, and then, with every mass set to 25 u, melted the middle of the stack at 5000 K, held it at 3200 K for 4.5 ps, cooled it to 1400 K in 9 ps and then to 100 K, and relaxed it. r²SCAN at 500 eV (PAW, Γ point, dipole correction) then relaxed it for up to 12 steps, towards 0.12 eV/Å. Atoms tagged 0 stayed where the potentials put them, and those tagged 2 moved as one body. The undoped stacks' and crystalline oxides' values were calculated beforehand in the DFT code, with the same PAW files. A threshold shift is the vacuum step of a blank, which is the same stack with a layer of HfO₂, less this stack's.", "check_against_measurements": "This method missed its check: for six elements, differences between mean shifts were 0.32 V off, where 0.25 was allowed and predicting no change gives 0.44. That supports a large change's direction, and not its size. The other quantities are unchecked. Measured with Al alone, in other stacks: +40 mV for each 10¹⁴/cm² (Suarez-Segovia et al., IEEE Electron Device Letters), and +0.12 V for 0.56 nm of its oxide (Zheng et al., IEEE Transactions on Electron Devices, 2022). No measured shift was compared for Te.", "limits": "There is no silicon channel, gate metal or fixed charge, and the layer was put at the interface by hand. The potentials have no explicit long-range electrostatics. PET-MAD's energies favour large dipoles more than r²SCAN's do, so it probably exaggerates differences between layers. The slab's free faces can set its gap. The melt's height is fixed by an assumed volume for each oxide, which the added thickness mostly repeats.", "note": "This is one small glass. Its step scatters from glass to glass by 0.6 to 1.2 V, depending on the layer, so only the mean of many is a prediction. A state's shares are as the DFT code divides it among the atoms, and another division would give other shares.", "zero_of_the_shifts": "The blank only adds HfO₂ to HfO₂, which should shift nothing, yet its vacuum step lies 0.26 ± 0.05 V from that of the stack with no layer, for an unknown cause. So the zero of these shifts is unsure by about that much, and those from the blank were mostly more negative than the measured ones. This layer's mean shift is negative from the blank and positive from the stack with no layer, so the calculation doesn't show which way it moves a threshold.", "threshold_shift_of_all_cells_V": {"mean": -0.056, "standard_error": 0.079, "cells": 127, "mean_from_the_stack_with_no_layer": 0.21}, "r2SCAN": {"vacuum_step_hafnia_less_silica_eV": -2.121, "slab_gap_eV": 3.216, "highest_filled_state_shares": {"Si": 0.03, "O": 0.96, "Hf": 0.0, "Al": 0.01, "Te": 0.0}, "lowest_empty_state_shares": {"Si": 0.0, "O": 0.43, "Hf": 0.16, "Al": 0.0, "Te": 0.41}, "threshold_shift_V": 0.716, "largest_force_left_eV_per_angstrom": 0.094, "dopants": {"Al": {"effective_coordination_number": 4.18, "oxygen_bond_angstrom": 1.791, "share_of_its_oxygens_on_Si": 0.35, "share_of_its_oxygens_on_Hf": 0.55}, "Te": {"effective_coordination_number": 3.58, "oxygen_bond_angstrom": 1.98, "share_of_its_oxygens_on_Si": 0.25, "share_of_its_oxygens_on_Hf": 0.88}}, "Si_O_Si_bridges": 40, "oxygens_on_one_Si": 16, "O_O_bonds": 0}, "structure_from_the_learned_potentials": {"cell_angstrom": [10.5, 10.5, 29.0], "elements": "Si O Si O O Si Si O Si O O O O Si O Si O O O O Si O Si O O Si Si Si O O O O Si O O Si O O O Si O O O Si O Si O O O O O O O Si Si O O O O O O O Si Si Si O Si O O Si O O O Hf O O O Hf Hf O Hf O O O O O O O O O O Hf O O O Hf O O O Hf O O O O O Hf O O O Hf O Hf O Hf Hf O Hf O O O O O Hf Hf O Hf Hf O O O Hf O Hf Hf O O Hf O O O Hf O Hf Hf Al Te O Al Al Al O O O Al O O O O O O O O Te O Al", "tags": "000011000110111111111010000111101010110101001101010011001110000000001100122111212212122122211111112122112221221221221211122211112212211221222111111111111111111111111", "positions_angstrom": [[4.75, 7.036, 8.744], [2.42, 5.132, 5.998], [0.911, 1.338, 6.263], [9.968, 1.146, 5.494], [0.158, 9.716, 12.037], [7.298, 5.57, 9.419], [4.015, 5.354, 6.376], [6.361, 6.863, 8.954], [9.177, 10.267, 5.927], [10.048, 7.562, 9.728], [8.824, 2.346, 14.243], [8.077, 5.046, 8.097], [4.857, 3.365, 11.826], [4.513, 1.358, 15.229], [7.498, 3.192, 12.203], [9.515, 6.879, 11.097], [3.384, 4.866, 10.314], [9.968, 3.988, 12.645], [4.598, 0.335, 9.376], [1.463, 9.158, 9.555], [2.012, 4.826, 9.425], [4.184, 5.686, 7.985], [4.079, 9.736, 10.501], [8.884, 2.545, 8.209], [4.571, 6.675, 5.588], [6.017, 2.934, 6.351], [1.333, 4.062, 6.592], [6.329, 3.144, 11.064], [0.339, 6.227, 11.853], [6.897, 5.669, 13.65], [5.27, 2.755, 15.52], [9.097, 10.41, 7.567], [1.457, 3.898, 16.775], [2.568, 8.235, 5.607], [4.225, 0.535, 16.645], [8.727, 3.839, 7.235], [2.626, 10.426, 11.085], [6.563, 1.77, 10.131], [7.56, 3.459, 6.146], [0.802, 4.683, 11.951], [10.188, 4.301, 6.598], [4.891, 5.895, 15.248], [1.618, 2.688, 5.757], [0.97, 7.788, 8.96], [1.771, 6.392, 9.057], [1.002, 10.182, 10.744], [4.386, 8.223, 7.684], [7.836, 10.134, 13.061], [6.209, 0.022, 7.603], [10.24, 0.673, 9.968], [0.701, 8.116, 7.425], [10.209, 9.089, 5.406], [0.883, 4.174, 10.41], [3.799, 4.631, 11.886], [6.171, 10.5, 5.973], [0.667, 1.459, 7.863], [6.36, 4.413, 10.035], [4.504, 5.916, 12.611], [4.186, 8.062, 10.026], [5.818, 1.536, 5.511], [7.659, 10.104, 5.397], [1.819, 3.884, 8.113], [4.148, 8.184, 6.061], [5.887, 1.155, 8.712], [1.2, 8.951, 6.121], [4.926, 4.071, 5.958], [9.696, 1.158, 8.453], [5.078, 9.391, 5.471], [8.23, 3.87, 16.011], [5.488, 6.431, 13.848], [1.77, 10.483, 6.133], [5.759, 2.565, 7.921], [1.645, 2.587, 17.838], [4.284, 2.466, 23.179], [0.284, 9.47, 21.59], [6.495, 4.256, 19.966], [4.3, 2.887, 18.236], [5.593, 9.47, 19.499], [6.95, 7.716, 22.076], [5.684, 8.107, 13.988], [4.287, 5.965, 23.178], [3.141, 0.717, 23.601], [6.868, 0.605, 19.984], [5.583, 7.715, 23.548], [7.349, 7.901, 16.191], [0.286, 5.968, 21.59], [5.534, 9.469, 21.592], [4.355, 0.626, 19.568], [0.331, 4.216, 23.545], [8.06, 2.466, 21.787], [8.062, 5.967, 21.785], [4.756, 4.406, 16.538], [9.672, 8.879, 14.832], [9.075, 6.171, 18.054], [1.388, 4.174, 19.996], [5.584, 6.054, 19.413], [8.581, 0.715, 16.53], [2.218, 9.652, 18.171], [8.39, 4.217, 23.598], [0.17, 5.706, 19.399], [5.532, 2.468, 21.592], [3.142, 7.717, 23.6], [1.504, 0.862, 19.868], [3.94, 5.812, 18.271], [0.281, 2.465, 21.588], [9.536, 2.465, 23.175], [3.14, 4.217, 23.603], [0.928, 5.195, 17.58], [5.582, 4.216, 23.548], [9.538, 9.466, 23.179], [6.656, 7.712, 19.881], [9.535, 5.965, 23.176], [0.334, 0.718, 23.547], [9.164, 7.309, 16.29], [1.699, 4.217, 22.075], [2.812, 9.468, 21.788], [3.038, 1.115, 18.164], [5.534, 5.966, 21.591], [4.063, 7.969, 19.555], [0.596, 3.309, 15.494], [7.175, 2.36, 18.214], [8.392, 0.718, 23.603], [4.286, 9.467, 23.177], [6.949, 0.717, 22.077], [9.334, 4.176, 19.744], [0.472, 9.602, 19.261], [8.405, 4.552, 14.114], [6.619, 9.964, 17.808], [2.809, 2.468, 21.79], [2.813, 5.966, 21.788], [5.676, 2.345, 19.511], [5.582, 0.718, 23.55], [1.699, 0.716, 22.073], [5.878, 9.16, 16.048], [5.099, 9.814, 11.738], [8.061, 9.467, 21.794], [1.701, 7.717, 22.074], [5.508, 0.161, 14.559], [8.392, 7.714, 23.602], [0.333, 7.718, 23.546], [6.948, 4.217, 22.074], [9.468, 5.997, 14.9], [8.125, 4.229, 18.039], [0.176, 2.52, 19.423], [6.136, 9.7, 13.068], [9.35, 1.98, 12.454], [8.78, 7.731, 12.204], [9.889, 10.101, 16.07], [1.395, 1.867, 14.555], [9.458, 2.296, 15.988], [10.109, 8.938, 17.447], [6.354, 5.254, 17.694], [3.092, 1.588, 14.538], [7.945, 0.722, 18.222], [0.455, 0.886, 15.682], [4.463, 8.273, 17.021], [2.869, 4.231, 16.139], [0.688, 1.748, 12.972], [9.679, 2.844, 17.698], [9.523, 0.587, 19.162], [2.294, 4.428, 12.603], [1.052, 7.641, 19.759], [2.98, 7.582, 18.017], [8.399, 5.825, 10.565], [9.293, 9.137, 13.05]]}, "structure_after_r2SCAN": {"cell_angstrom": [10.5, 10.5, 29.0], "elements": "Si O Si O O Si Si O Si O O O O Si O Si O O O O Si O Si O O Si Si Si O O O O Si O O Si O O O Si O O O Si O Si O O O O O O O Si Si O O O O O O O Si Si Si O Si O O Si O O O Hf O O O Hf Hf O Hf O O O O O O O O O O Hf O O O Hf O O O Hf O O O O O Hf O O O Hf O Hf O Hf Hf O Hf O O O O O Hf Hf O Hf Hf O O O Hf O Hf Hf O O Hf O O O Hf O Hf Hf Al Te O Al Al Al O O O Al O O O O O O O O Te O Al", "tags": "000011000110111111111010000111101010110101001101010011001110000000001100122111212212122122211111112122112221221221221211122211112212211221222111111111111111111111111", "positions_angstrom": [[4.75, 7.036, 8.744], [2.42, 5.132, 5.998], [0.911, 1.338, 6.263], [9.968, 1.146, 5.494], [0.19, 9.576, 11.956], [7.269, 5.544, 9.4], [4.015, 5.354, 6.376], [6.361, 6.863, 8.954], [9.177, 10.267, 5.927], [10.053, 7.501, 9.707], [8.827, 2.11, 13.986], [8.077, 5.046, 8.097], [4.8, 3.291, 11.786], [4.499, 1.2, 14.922], [7.438, 3.189, 12.136], [9.484, 6.802, 11.046], [3.356, 4.784, 10.261], [9.93, 3.852, 12.503], [4.552, 0.364, 9.318], [1.471, 9.164, 9.524], [1.987, 4.836, 9.396], [4.184, 5.686, 7.985], [4.074, 9.736, 10.431], [8.884, 2.545, 8.209], [4.571, 6.675, 5.588], [6.017, 2.934, 6.351], [1.333, 4.062, 6.592], [6.264, 3.131, 11.014], [0.276, 6.174, 11.877], [6.772, 5.534, 13.59], [5.222, 2.617, 15.229], [9.097, 10.41, 7.567], [1.42, 3.662, 16.443], [2.568, 8.235, 5.607], [4.147, 0.327, 16.298], [8.727, 3.839, 7.235], [2.643, 10.421, 11.064], [6.562, 1.749, 10.122], [7.56, 3.459, 6.146], [0.752, 4.633, 11.898], [10.188, 4.301, 6.598], [4.728, 5.932, 15.125], [1.618, 2.688, 5.757], [0.97, 7.788, 8.96], [1.803, 6.412, 9.064], [1.03, 10.174, 10.722], [4.386, 8.223, 7.684], [7.893, 10.085, 12.885], [6.209, 0.022, 7.603], [10.266, 0.664, 9.964], [0.701, 8.116, 7.425], [10.209, 9.089, 5.406], [0.82, 4.202, 10.341], [3.733, 4.545, 11.821], [6.171, 10.5, 5.973], [0.667, 1.459, 7.863], [6.292, 4.407, 10.002], [4.419, 5.862, 12.491], [4.158, 8.048, 10.009], [5.818, 1.536, 5.511], [7.659, 10.104, 5.397], [1.819, 3.884, 8.113], [4.148, 8.184, 6.061], [5.887, 1.155, 8.712], [1.2, 8.951, 6.121], [4.926, 4.071, 5.958], [9.696, 1.158, 8.453], [5.078, 9.391, 5.471], [8.148, 3.622, 15.745], [5.401, 6.359, 13.712], [1.77, 10.483, 6.133], [5.759, 2.565, 7.921], [1.612, 2.352, 17.496], [4.226, 2.187, 22.823], [0.225, 9.191, 21.235], [6.449, 3.992, 19.617], [4.253, 2.658, 17.915], [5.524, 9.174, 19.092], [6.892, 7.437, 21.72], [5.663, 8.023, 13.767], [4.228, 5.686, 22.822], [3.082, 0.438, 23.245], [6.824, 0.316, 19.637], [5.525, 7.436, 23.192], [7.313, 7.699, 15.903], [0.228, 5.689, 21.234], [5.476, 9.19, 21.236], [4.33, 0.36, 19.202], [0.273, 3.937, 23.189], [8.002, 2.187, 21.431], [8.004, 5.687, 21.429], [4.679, 4.261, 16.249], [9.677, 8.65, 14.61], [9.035, 5.931, 17.754], [1.355, 3.911, 19.648], [5.512, 5.807, 19.099], [8.643, 0.498, 16.25], [2.219, 9.39, 17.891], [8.332, 3.937, 23.242], [0.124, 5.443, 19.05], [5.473, 2.188, 21.236], [3.084, 7.438, 23.244], [1.478, 0.617, 19.526], [3.858, 5.541, 17.968], [0.222, 2.186, 21.232], [9.477, 2.186, 22.819], [3.081, 3.938, 23.247], [0.891, 4.958, 17.244], [5.523, 3.936, 23.192], [9.48, 9.186, 22.823], [6.611, 7.446, 19.526], [9.477, 5.686, 22.82], [0.276, 0.438, 23.192], [9.128, 7.094, 15.994], [1.641, 3.937, 21.719], [2.754, 9.188, 21.432], [3.001, 0.888, 17.837], [5.476, 5.687, 21.235], [3.946, 7.617, 19.414], [0.555, 3.056, 15.177], [7.161, 2.106, 17.905], [8.334, 0.439, 23.247], [4.228, 9.188, 22.821], [6.891, 0.437, 21.721], [9.297, 3.921, 19.436], [0.449, 9.355, 18.954], [8.273, 4.345, 13.89], [6.654, 9.778, 17.464], [2.751, 2.188, 21.434], [2.755, 5.686, 21.432], [5.641, 2.073, 19.162], [5.524, 0.439, 23.194], [1.64, 0.437, 21.717], [5.853, 8.968, 15.778], [5.155, 9.828, 11.602], [8.003, 9.188, 21.438], [1.642, 7.437, 21.718], [5.574, 0.044, 14.344], [8.334, 7.434, 23.246], [0.275, 7.439, 23.19], [6.89, 3.937, 21.718], [9.412, 5.766, 14.639], [8.064, 3.996, 17.752], [0.14, 2.272, 19.084], [6.211, 9.627, 12.881], [9.337, 1.893, 12.198], [8.668, 7.667, 12.08], [9.938, 9.883, 15.81], [1.4, 1.65, 14.225], [9.438, 2.084, 15.691], [10.113, 8.706, 17.179], [6.304, 5.041, 17.38], [3.104, 1.404, 14.168], [7.942, 0.486, 17.921], [0.531, 0.609, 15.343], [4.652, 8.203, 17.171], [2.822, 3.992, 15.786], [0.677, 1.595, 12.624], [9.653, 2.637, 17.383], [9.504, 0.345, 18.861], [2.236, 4.337, 12.541], [1.078, 7.361, 19.393], [2.968, 7.378, 17.785], [8.399, 5.713, 10.537], [9.293, 9.034, 12.887]]}, "run_times": ["melt and quench of 2 cells with the learned potential PET-MAD, 64 runs (165 atoms): 1,908 to 4,987 s each on 4 vCPUs (AMD EPYC, Intel Xeon).", "r²SCAN relaxation, 128 runs (165 atoms): 108 to 736 s each on 16 vCPUs (AMD EPYC, Intel Xeon).", "HSE06 single point, 4 runs (165 atoms): 373 to 729 s each on 16 vCPUs (AMD EPYC, Intel Xeon)."]}